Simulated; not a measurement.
{"formula": "La3Al2Si4", "space_group": "C2/m", "property": "orbital make-up of the electronic states", "method": {"name": "r²SCAN, with Löwdin's projections of the states", "program": "our DFT code", "known_error": "In our tests on 61 crystals, our DFT code and VASP agreed within 0.05 eV on a centre and 1 point on a share nine times in ten, but another choice of orbitals often changes a share by 10 to 60% of itself, and typically moves a centre by 0.1 eV, or by 0.3 for an early metal's d and 0.7 for a metal's p."}, "notes": ["Our DFT code projects the states on free atoms' orbitals, made orthogonal by Löwdin's method, and our own script averages over energy, so counts and shares are approximate.", "A shell's centre is the mean energy of the middle 80% of its filled states, over all its element's atoms, and its marks are the means around their 10% and 90% points. Its count includes its share of the bonds, so a formally empty shell has one too.", "Energies are from the Fermi level, and states are counted down to −12 eV, or −17 for La 5d, Al 3p and Si 3p. A shell may have gaps between its marks, so its centre is a mean and needn't be a level. Weight in a distant band can pull a mark far out, and the centre too.", "Densities of states are of both spins, and are converged to about 5%, except beside narrow peaks and in dips. Those at the Fermi level are averaged over about 0.1 eV, so beside a steep edge they take in its tail.", "The rest of the states lies in shells that aren't named, such as most elements' outer s, or in no orbital, as between the atoms. Most metals' empty p shells aren't projected on, so their neighbours' counts and shares take in part of that weight.", "The d shell of La is wide enough to take in part of the neighbours' states, so its weight in the filled states and at the Fermi level can be too high.", "The f shell of La is empty in the free atom, so its count is mixed in from other states, and its weight in the filled states and at the Fermi level depends much on the projection."], "values": {"filled_shells": {"La 5d": {"electrons_per_atom": 2.3, "centre_eV": -2.56, "lower_mark_eV": -7.6, "upper_mark_eV": -0.5}, "La 4f": {"electrons_per_atom": 0.2, "centre_eV": -1.89, "lower_mark_eV": -5.4, "upper_mark_eV": -0.2}, "Al 3p": {"electrons_per_atom": 1.9, "centre_eV": -4.11, "lower_mark_eV": -8.8, "upper_mark_eV": -1.3}, "Si 3p": {"electrons_per_atom": 2.8, "centre_eV": -3.2, "lower_mark_eV": -6.5, "upper_mark_eV": -1.3}}, "states_at_the_fermi_level_per_eV_per_atom": 0.46, "mean_states_per_eV_per_atom_in_ranges_from_the_fermi_level": {"−1.5 to 0 eV": 0.35, "−0.3 to 0 eV": 0.32, "0 to 0.3 eV": 0.54, "0 to 1.5 eV": 0.71}, "shares_at_the_fermi_level_percent": {"La 5d": 46, "Si 3p": 18, "Al 3p": 12, "La 4f": 10, "the rest": 15}, "states_at_the_fermi_level_per_eV_per_atom_of_its_element": {"La 5d": 0.63, "La 4f": 0.13, "Al 3p": 0.24, "Si 3p": 0.19}}, "structure": {"cell": {"a": 11.624, "b": 4.193, "c": 8.813, "beta": 110.85}, "sites": [["La", "2a", 0, 0, 0], ["La", "4i", 0.386, 0, 0.3112], ["Al", "4i", 0.3184, 0, 0.677], ["Si", "4i", 0.1072, 0, 0.4026], ["Si", "4i", 0.2743, 0, 0.9461]], "relaxed_in": "r²SCAN", "starting_structure": "a calculated one from the Alexandria database"}, "ground_state": {"method": "r²SCAN", "program": "our DFT code", "energy_above_hull_meV_per_atom": 94, "magnetic_order": "none"}, "notes_on_the_results": {"notes": ["Within 1.5 eV of the Fermi level the density of states, per eV and atom and averaged over about 0.1 eV, is highest (1.01) at the upper end of that range. Within 1.5 eV of the Fermi level it is lowest (0.24) at −0.25 eV.", "The remaining notes are on the crystal's structure and ground state.", "Another structure of this formula, one from Alexandria in space group C2/m too but with its atoms arranged differently, lies 59 meV per atom below the crystal."]}, "run_times": {"this_property": ["Our DFT code, r²SCAN single point with density of states (9 atoms, 405 k-points, 2,312-point k-mesh for the density of states): 49 s on 16 vCPUs (Intel Xeon)."]}}